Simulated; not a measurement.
{"formula": "ZnAl10O16", "space_group": "R3m", "property": "point defect", "of": {"defect": "Ni on Zn's site"}, "method": {"name": "HSE06 supercell at one k-point, with the atoms held where r²SCAN left them after a search in PBEsol, and corrected for its size", "program": "VASP 6.6.1, with our DFT code for the band gap and the permittivities, and pydefect 0.10.1 for the correction", "known_error": "Twelve levels of V to Ni in five semiconductors, none an oxide or halide, lay 0.2 eV too near the valence band on average and up to 0.75."}, "notes": ["Charges from +4 to −2 were calculated, in a supercell of 81 atoms whose images lie 9.6 Å apart. There, at one mean-value k-point, away from Γ, VASP relaxed 33 defect structures with PBEsol, and then, with r²SCAN, the best at each charge that the defect held. A relaxation stops, often at its first step in the second functional, once it is predicted to gain under 4 meV more in the first or 8 meV in the second, and that gain is counted. One that runs out of steps may have up to 50 meV left. The size correction (after Kumagai and Oba) uses a static permittivity of 8.4 to 8.6 by axis.", "Where Ni has a partly filled d or f shell, its levels are less sure, since its structures and spins come from semilocal functionals, and a hybrid too can misplace such a shell.", "But for a few atoms, the crystal's cell is nearly 2 copies of a smaller one. The smaller cell's bands and phonon branches are folded into this one's zone, so a gap may be direct, or a state or mode lie at Γ, only by that folding.", "An electron that might trap itself beside it wasn't sought. Only the nearest neighbours are listed, so longer bonds may be left out.", "The remaining notes are on the crystal's structure and ground state.", "The gap in r²SCAN is typically 20 to 30% too narrow, by our tests."], "caution": "Some of these results are doubtful; see the notes after them.", "values": {"host_band_gap_eV": 6.41, "stable_charges": [1, 0, -1], "further_charges_may_be_stable": true, "transition_levels": [{"charges": "+1/0", "above_valence_band_eV": 1.3, "below_conduction_band_eV": 5.11}, {"charges": "0/-1", "above_valence_band_eV": 5.19, "below_conduction_band_eV": 1.22}]}, "structure": {"cell": {"a": 5.656, "c": 27.116}, "sites": [["Zn", "3a", 0, 0, 0.0002], ["Al", "3a", 0, 0, 0.1185], ["Al", "3a", 0, 0, 0.3118], ["Al", "3a", 0, 0, 0.5001], ["Al", "3a", 0, 0, 0.6213], ["Al", "9b", 0.1615, 0.8385, 0.8895], ["Al", "9b", 0.1686, 0.8314, 0.3968], ["O", "3a", 0, 0, 0.1874], ["O", "3a", 0, 0, 0.4344], ["O", "3a", 0, 0, 0.6878], ["O", "3a", 0, 0, 0.9273], ["O", "9b", 0.1542, 0.8458, 0.2676], ["O", "9b", 0.165, 0.835, 0.7629], ["O", "9b", 0.166, 0.834, 0.5237], ["O", "9b", 0.1875, 0.8125, 0.0217]], "relaxed_in": "r²SCAN", "starting_structure": "a calculated one from the Materials Project"}, "ground_state": {"method": "r²SCAN", "program": "our DFT code", "energy_above_hull_meV_per_atom": 29, "magnetic_order": "none"}, "notes_on_the_results": {"notes": ["VASP then ran HSE06 on six of the defect's structures and on the perfect cell, with the atoms held. Those are the states that were stable in r²SCAN or might become so, with any other spin that lay lowest in PBEsol but that neither of the two could hold, and the hybrid hasn't tested any other charge. The valence-band top is the perfect cell's highest level, moved by r²SCAN's step from its k-point to the true top, and the gap of 6.4 eV is HSE06's by our DFT code.", "As the Fermi level rises through the gap, the defect's charge goes from +1 to 0, then −1. (+1/0) lies 1.30 eV above the valence-band top and 5.11 eV below the conduction-band bottom. (0/−1) lies 5.19 eV above the valence-band top and 1.22 eV below the conduction-band bottom.", "Counting from the valence-band top, the study from r²SCAN's energies, in the same gap, has (+1/0) at 1.86 eV; (0/−1) at 5.16 eV.", "At a charge of 0, with two unpaired electrons and 92% of the atoms' spin on one Ni, it has 4 O at 1.92 to 1.97 Å, where Zn had 4 O at 1.93 to 1.98 Å. At a charge of −1, with one unpaired electron and 95% of the atoms' spin on one Ni, it has 4 O at 1.91 to 2.27 Å, where Zn had 4 O at 1.93 to 1.98 Å, and lies 0.3 Å off the site. At a charge of +1, with three unpaired electrons and 73% of the atoms' spin on one Ni, it has 4 O at 1.86 to 1.93 Å, where Zn had 4 O at 1.93 to 1.98 Å.", "In HSE06 some of the charge is in a band at a charge of +2, so that state is left out.", "At a charge of +4 the run of a structure that isn't among the stable ones in r²SCAN didn't finish soundly, and is left out.", "HSE06 often makes so wide a gap too narrow, by a few tenths of an eV or, in the widest, by over 2 eV, so levels may lie further from one edge or both than is given, and one just inside the true gap may be missed."]}, "run_times": {"this_property": ["Our DFT code, r²SCAN single point (27 atoms, 32 k-points): 10 s on 4 vCPUs (Intel Xeon Platinum 8488C).", "Our DFT code, HSE06 single point with band energies (27 atoms, 25 k-points, bands at 1 k-point): 41 s on 16 vCPUs (AMD EPYC).", "Our DFT code, r²SCAN single point with band energies (27 atoms, 108 k-points, bands at 4 k-points): 18 s on 4 vCPUs (AMD EPYC).", "Our DFT code, r²SCAN DFPT Γ-point phonons, permittivity and Born charges with their ground state (27 atoms, 32 k-points, further k-points of its own for the field's response): 43 s on 16 vCPUs (AMD EPYC).", "pydefect, finite-size charge corrections, 40 runs: 2 to 3 s each on 4 vCPUs, summing to 85 s.", "Its runs, timed or not, include those on the perfect crystal, and the semilocal search for the defect's structures."]}}